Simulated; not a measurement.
{"formula": "V3TeBr4Cl3", "space_group": "P1", "property": "orbital make-up of the electronic states", "method": {"name": "r²SCAN+U+rVV10 (U = 1 eV on V), with Löwdin's projections of the states", "program": "our DFT code", "known_error": "In our tests on eleven compounds of Cr to Ni, VASP's U, which acts on other orbitals than our DFT code's, gave the d states 1 to 9 points more of the valence edge, in one made the lowest empty state another band's, and moved the d states' centre up by up to 0.4 eV and the anion's p down by up to 0.6 in the five where those were compared, while another choice of orbitals often changes a share by 10 to 60% of itself."}, "notes": ["Our DFT code projects the states on free atoms' orbitals, made orthogonal by Löwdin's method, and our own script averages over energy, so counts and shares are approximate.", "A shell's centre is the mean energy of the middle 80% of its filled states, over all its element's atoms, and its marks are the means around their 10% and 90% points. Its count includes its share of the bonds, so a formally empty shell has one too.", "Energies are from the valence-band top, and states are counted down to −17 eV. A shell may have gaps between its marks, so its centre is a mean and needn't be a level. Weight in a distant band can pull a mark far out, and the centre too.", "The U lowers the filled states of the shell that it acts on and raises the empty ones, so these figures depend on its size.", "The shares of the highest filled and the lowest empty state are means over any states that are degenerate with them. Those within 0.3 eV can differ, since a flatter band nearby can outweigh that state.", "The rest of the states lies in shells that aren't named, such as most elements' outer s, or in no orbital, as between the atoms. Most metals' empty p shells aren't projected on, so their neighbours' counts and shares take in part of that weight.", "These states are calculated without spin–orbit coupling, which would split Br 4p and Te 5p.", "The remaining notes are on the crystal's structure and ground state.", "In our tests on five chlorides and bromides, the gap in r²SCAN with a U was up to 1.5 eV too narrow.", "r²SCAN+U+rVV10 can choose the wrong magnetic order, or give one to a crystal that really has none.", "With a U, an order of the d orbitals can distort a crystal far more than it really does."], "caution": "The crystal's structure or ground state is in some doubt; see the notes after the results.", "values": {"filled_shells": {"V 3d": {"electrons_per_atom": 3.5, "centre_eV": -1.89, "lower_mark_eV": -4.6, "upper_mark_eV": -0.3}, "Te 5s": {"electrons_per_atom": 1.9, "centre_eV": -10.07, "lower_mark_eV": -10.3, "upper_mark_eV": -7.5}, "Te 5p": {"electrons_per_atom": 4.3, "centre_eV": -1.33, "lower_mark_eV": -4.0, "upper_mark_eV": -0.3}, "Br 4p": {"electrons_per_atom": 5.4, "centre_eV": -2.84, "lower_mark_eV": -4.4, "upper_mark_eV": -1.2}, "Cl 3p": {"electrons_per_atom": 5.4, "centre_eV": -3.52, "lower_mark_eV": -4.7, "upper_mark_eV": -1.7}}, "shares_within_0.3_eV_of_the_valence_band_top_percent": {"V 3d": 53, "Te 5p": 23, "Br 4p": 14, "Cl 3p": 7, "the rest": 2}, "shares_within_0.3_eV_of_the_conduction_band_bottom_percent": {"V 3d": 81, "Br 4p": 8, "Cl 3p": 6, "Te 5p": 4, "the rest": 1}, "shares_of_the_highest_filled_state_percent": {"V 3d": 50, "Te 5p": 29, "Br 4p": 14, "Cl 3p": 4, "the rest": 3}, "shares_of_the_lowest_empty_state_percent": {"V 3d": 85, "Br 4p": 7, "Cl 3p": 6, "Te 5p": 1, "the rest": 1}, "other_spins_edge_below_the_valence_band_top_eV": 0.32, "other_spins_edge_above_the_conduction_band_bottom_eV": 1.3, "top_and_bottom_have_opposite_spins": false}, "structure": {"cell": {"a": 6.206, "b": 7.22, "c": 7.38, "alpha": 60.82, "beta": 88.8, "gamma": 89.53}, "sites": [["V", "1a", 0, 0, 0], ["V", "1a", 0.0019, 0.5332, 0.0004], ["V", "1a", 0.9934, 0.5165, 0.494], ["Te", "1a", 0.7112, 0.6727, 0.1749], ["Br", "1a", 0.247, 0.3473, 0.8307], ["Br", "1a", 0.7755, 0.6796, 0.6676], ["Br", "1a", 0.7757, 0.186, 0.151], ["Br", "1a", 0.7773, 0.1778, 0.6743], ["Cl", "1a", 0.2025, 0.8385, 0.3127], ["Cl", "1a", 0.2065, 0.3719, 0.3221], ["Cl", "1a", 0.223, 0.8431, 0.8466]], "relaxed_in": "r²SCAN+U+rVV10 (U = 1 eV on V)", "starting_structure": "a calculated one, made by putting other elements into a structure from the Materials Project or the Crystallography Open Database and relaxing it with the learned potential PET-OMat"}, "ground_state": {"method": "r²SCAN+U+rVV10", "program": "our DFT code", "energy_above_hull_meV_per_atom": 137, "magnetic_order": "ferromagnetic"}, "notes_on_the_results": {"notes": ["The remaining notes are on the crystal's structure and ground state.", "The crystal's relaxation began in space group P3m1 with 11 atoms in the primitive cell, and didn't keep that symmetry.", "The electrons with a U may settle in several states, and this is the lowest that a search found in this cell."]}, "run_times": {"this_property": ["Our DFT code, r²SCAN+U+rVV10 single point with density of states (22 atoms, 60 k-points, 360-point k-mesh for the density of states, spin-polarised): 11 min on 16 vCPUs (Intel Xeon)."]}}